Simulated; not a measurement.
{"formula": "CuC5N2H5I", "space_group": "P-1", "property": "one free layer's structure and bands, and the energy to peel it off the crystal", "method": {"name": "r²SCAN+rVV10, with HSE06 for the gap that is marked so", "program": "dft", "known_error": "In our tests its exfoliation energies lay within the wide scatter of measurements for three crystals and 35% under the one measurement for a fourth, the gaps of 11 monolayers were on average a fifth narrower than tunnelling spectra give on a substrate (which itself narrows them), and the ionisation energies of three dichalcogenides were within 0.15 eV of the usual values on a substrate, so that with the narrow gaps their affinities came out 0.4 to 0.6 eV too large, while wide-gap BN's ionisation energy was 1.5 eV too small. Those tests were all without HSE06."}, "notes": ["Here k is in the reciprocal vectors of the layer's cell.", "The layer's other figures leave out spin–orbit coupling.", "The shortest contact between the crystal's layers is H–H.", "The layer was relaxed with about 14 Å of vacuum between its images, keeping its symmetry, and wasn't tested for distortions or unstable vibrations. Its cell is converged to about 0.3% by its stress, with any steps made between relaxations in fixed cells.", "The space group and the ground state are the bulk crystal's, as are the sizes of the errors in the later notes, though their warnings about the method hold for the layer too.", "The remaining notes are on the crystal's structure and ground state.", "r²SCAN binds monovalent Cu in halides too weakly against divalent Cu and the metal, by 0.3 to 0.5 eV for each Cu atom in our tests against measurement. So it makes the real CuCl, CuBr and CuI unstable, and halides with less Cu too stable.", "r²SCAN+rVV10 puts Cu's and Ag's filled d levels too high, so such a compound's gap is typically 0.6 to 1.1 eV too narrow, and can close."], "caution": "Some of these results are doubtful; see the notes after them.", "structure": {"free_layer": {"layer_group_in_its_standard_setting": "p-1", "cell": {"a": 4.114, "b": 12.763, "gamma": 93.97}, "columns": ["element", "x", "y", "height_Å"], "atoms": [["Cu", 0.8246, 0.4198, -0.383], ["Cu", 0.1754, 0.5802, 0.383], ["C", 0.9429, 0.7473, -1.733], ["C", 0.5542, 0.2163, -1.271], ["C", 0.4544, 0.1111, -1.213], ["C", 0.1605, 0.797, -0.691], ["C", 0.5528, 0.0557, -0.101], ["C", 0.4472, 0.9443, 0.101], ["C", 0.8395, 0.203, 0.691], ["C", 0.5456, 0.8889, 1.213], ["C", 0.4458, 0.7837, 1.271], ["C", 0.057, 0.2527, 1.733], ["N", 0.2516, 0.8983, -0.828], ["N", 0.7417, 0.2643, -0.32], ["N", 0.2583, 0.7357, 0.32], ["N", 0.7484, 0.1017, 0.828], ["H", 0.0885, 0.7086, -2.476], ["H", 0.8106, 0.807, -2.234], ["H", 0.481, 0.2661, -2.08], ["H", 0.3022, 0.0732, -1.977], ["H", 0.7757, 0.6862, -1.307], ["H", 0.2243, 0.3138, 1.307], ["H", 0.6978, 0.9268, 1.977], ["H", 0.519, 0.7339, 2.08], ["H", 0.1894, 0.193, 2.234], ["H", 0.9115, 0.2914, 2.476], ["I", 0.3138, 0.4845, -1.872], ["I", 0.6862, 0.5155, 1.872]], "relaxed_in": "r²SCAN+rVV10"}, "bulk_crystal": {"cell": {"a": 4.14, "b": 7.679, "c": 10.501, "alpha": 88.56, "beta": 87.9, "gamma": 79.14}, "sites": [["Cu", "2i", 0.1881, 0.3786, 0.0613], ["C", "2i", 0.1332, 0.5621, 0.6574], ["C", "2i", 0.133, 0.2782, 0.3353], ["C", "2i", 0.3871, 0.0118, 0.6752], ["C", "2i", 0.455, 0.0465, 0.4393], ["C", "2i", 0.4823, 0.912, 0.783], ["N", "2i", 0.2139, 0.19, 0.4434], ["N", "2i", 0.2814, 0.2345, 0.2202], ["H", "2i", 0.0286, 0.4452, 0.6376], ["H", "2i", 0.1956, 0.1287, 0.6798], ["H", "2i", 0.2609, 0.5363, 0.7469], ["H", "2i", 0.3054, 0.5787, 0.579], ["H", "2i", 0.3652, 0.9472, 0.8752], ["I", "2i", 0.2355, 0.7144, 0.0854]], "relaxed_in": "r²SCAN+rVV10", "starting_structure": "a measured one from the Crystallography Open Database"}}, "values": {"exfoliation_energy_meV_per_Å2": 14.1, "exfoliation_energy_meV_per_atom": 27, "layer_band_gap_eV": 0.57, "layer_gap_is_direct": true, "layer_valence_top_at": "k = (0, 0.5)", "layer_conduction_bottom_at": "k = (0, 0.5)", "layer_band_gap_hse06_eV": 1.29, "layer_band_gap_with_spin_orbit_eV": 0.52, "layer_ionisation_energy_eV": 4.38, "layer_electron_affinity_eV": 3.81, "layer_magnetic_order": "none", "layer_thickness_between_outermost_nuclei_Å": 4.95, "layer_strain_when_freed_percent": {"least": -1.3, "greatest": 0.1}, "layer_spacing_in_the_crystal_Å": 6.18, "shortest_contact_between_layers_Å": 2.43}, "ground_state": {"method": "r²SCAN+rVV10", "program": "dft", "energy_above_hull_meV_per_atom": 195, "magnetic_order": "none"}, "notes_on_the_results": {"notes": ["Where the edges lie is less sure than the gap, since other valleys may come close.", "In HSE06, by the DFT code, at the same positions and without spin–orbit coupling, the layer's gap is 1.29 eV, direct or nearly so. The crystal's gap in HSE06 is 1.61 eV.", "In the DFT code's r²SCAN+rVV10, the layer's gap is 0.52 eV with spin–orbit coupling and 0.57 eV without."]}, "run_times": {"this_property": ["r²SCAN+rVV10 single point, 16 runs (28 atoms): from 9 s (12 k-points, cell with vacuum) to 23 s (144 k-points) on 16 vCPUs (AMD EPYC), summing to 4.6 min.", "r²SCAN+rVV10 relaxation in a fixed cell, 8 runs (28 atoms): from 21 s (24 k-points, cell with vacuum, 8 steps) to 48 s (144 k-points, 10 steps) on 16 vCPUs (AMD EPYC), summing to 4.3 min.", "r²SCAN+rVV10 single point with band energies, 6 runs (28 atoms, 24 k-points, cell with vacuum): from 25 s (bands at 45 k-points) to 43 s (bands at 83 k-points) on 16 vCPUs (AMD EPYC), summing to 3.6 min.", "HSE06 single point with band energies (28 atoms, 6 k-points, bands at 2 k-points, cell with vacuum): 34 s on 32 vCPUs (AMD EPYC).", "HSE06 single point (28 atoms, 48 k-points): 19 s on 32 vCPUs (AMD EPYC).", "r²SCAN+rVV10+SOC single point with band energies (28 atoms, 12 k-points, bands at 13 k-points, cell with vacuum): 63 s on 16 vCPUs (AMD EPYC).", "Together these used 4.1 vCPU-hours."]}}